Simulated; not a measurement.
{"formula": "Ni3Pd3Ge2Si", "space_group": "P-62m", "property": "electric field gradients and quadrupole couplings", "method": {"name": "r²SCAN", "program": "our DFT code", "known_error": "In our tests on 74 crystals, 83 quadrupole couplings of various elements lay typically 10% from the measured ones, and within 25% four times in five, though small ones can be far off."}, "notes": ["The gradients are for atoms at rest. Vzz is the tensor's principal value of largest size. A coupling is the size of eQVzz/h, for the isotope's tabulated quadrupole moment Q (Stone, IAEA, INDC(NDS)-0833, 2021).", "The gradient at Pd is what is left of large parts that cancel. In our repeats of gradients over 0.3 × 10²¹ V/m² that passed our other checks, our DFT code's and VASP's sizes differed by over a quarter at 3 of 36 sites of Pd and 12 of 55 of Pt.", "The gradient at Ni is less sure than the known error says. In our repeats of gradients over 0.3 × 10²¹ V/m² that passed our other checks, our DFT code's and VASP's sizes differed by over a quarter at 17 of 48 sites of Ni and 12 of 44 of Ir, against 4% of all others."], "caution": "Some of these results are doubtful; see the notes after them.", "values": {"sites": {"Ni": {"Vzz_1e21_V_per_m2": -0.76, "asymmetry": 0.05, "isotope": "61Ni", "quadrupole_coupling_size_MHz": 2.99, "highest_NQR_line_MHz": 1.5}, "Pd": {"Vzz_1e21_V_per_m2": 2.54, "asymmetry": 0.99, "isotope": "105Pd", "quadrupole_coupling_size_MHz": 40.5, "highest_NQR_line_MHz": 10.7}, "Ge": {"Vzz_1e21_V_per_m2": 6.22, "asymmetry": 0.0, "Vzz_axis": "along c", "isotope": "73Ge", "quadrupole_coupling_size_MHz": 29.5, "highest_NQR_line_MHz": 4.91}, "Si": {"Vzz_1e21_V_per_m2": -1.4, "asymmetry": 0.0}}}, "structure": {"cell": {"a": 6.198, "c": 3.53}, "sites": [["Ni", "3f", 0.246, 0, 0], ["Pd", "3g", 0.6061, 0, 0.5], ["Ge", "2c", "1/3", "2/3", 0], ["Si", "1b", 0, 0, 0.5]], "relaxed_in": "r²SCAN", "starting_structure": "a calculated one from the Open Quantum Materials Database"}, "ground_state": {"method": "r²SCAN", "program": "our DFT code", "energy_above_hull_meV_per_atom": 22, "magnetic_order": "none"}, "notes_on_the_results": {"notes": ["By Löwdin's projections, Ge's p orbital along the axis of Vzz holds 0.95 electrons, and the two across it 1.04 each on average. These counts move charge from anions to cations, so they compare only between sites with like neighbours, and to about 0.03 electron. In our tests an imbalance of under 0.2 electron followed the gradient poorly.", "At Ni, Pd and Si, a coarser mesh of k-points may change the gradient by up to a quarter, or by 0.04 × 10²¹ V/m² where it is small.", "Where the asymmetry is near 1, Vzz's sign and axis say little."]}, "run_times": {"this_property": ["Our DFT code, r²SCAN single point with electric field gradients (9 atoms, 3,887 k-points): 22 s on 16 vCPUs (AMD EPYC).", "Our DFT code, r²SCAN single point with electric field gradients (9 atoms, 2,178 k-points): 71 s on 4 vCPUs (AMD EPYC).", "Our DFT code, r²SCAN single point (9 atoms, 896 k-points): 40 s on 4 vCPUs (AMD EPYC).", "Together these used 13 vCPU-minutes."]}}